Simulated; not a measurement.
{"material": "amorphous Al₀.₇Nd₀.₃O₁.₅ on monolayer WS₂", "family": "amorphous insulators on monolayer channels", "design": {"channel": "WS2", "host": "Al", "guest": "Nd", "share": 0.3, "nitrogen": 0}, "what": "one periodic stack of amorphous Al₀.₇Nd₀.₃O₁.₅ and monolayer WS₂, with two interfaces", "formula": "Al35Nd15W12H8O79S24", "method": "A stack is periodic, with one perfect trigonal prismatic sheet of 12 formula units between the two faces of a film of the insulator. The film was melted and quenched alone by the learned potential PET-MAD, with every mass set to 25 u, and four hydrogens on each face, which extra anions balance (two H₂O in an oxide). Restraints kept it within 21 Å, the anions apart, and each hydrogen on an anion near its face. That potential, with D3's dispersion, laid the sheet on the film and set the stack's height. Then r²SCAN+rVV10 relaxed its atoms for up to about eight steps at Γ, and r²SCAN at one other k-point lined up the sheet and the film's middle by the potentials at their atoms. The insulator's edges are medians over 6 cells of the glass alone, which PET-MAD quenched and r²SCAN relaxed. They are from PBE0 with 1/ε∞ of exact exchange, in one snapshot of PET-MAD's zero-point and 300 K vibrations. The sheet is cut from the 2H crystal, as r²SCAN+rVV10 relaxes that. Its edges are the free sheet's in HSE06, each moved as spin–orbit coupling moves r²SCAN's. The code is our DFT code, but for the crystal, the spin–orbit shifts and the glass's ε∞, which are VASP's.", "check_against_measurements": {"summary": "This method failed its check, against 20 barriers for holes by photoemission on MoS₂ and WS₂ of one or more layers. A change of insulator was 1.31 eV off (root mean square), where 0.5 was allowed and predicting no change gives 1.28. The values were 1.0 eV off, and the worst, one each of TiO₂ and ZnO, 2.5 eV. Three changes of channel on silica were 0.95 eV off, against 0.57. Six conduction edges by internal photoemission were from 0.4 eV too low to 1.4 eV too high. These figures are from before hydrogen was tethered to the anions in the melt. The channel's gap, which the barrier for electrons subtracts, is unchecked, as are the density, the permittivity and the bonds.", "properties": {}}, "known_limit": "Where our DFT code holds a lanthanide's 4f shell in the core, it uses pslibrary's PAW files with an added f projector. That projector was set by agreement with VASP, so a repeat in VASP isn't wholly independent.", "caveats": ["The barriers rest on the dipoles of the film's faces, which the potential and the assumed amount of hydrogen set, and the standard errors leave that out. The potential feels no long-range field, and nothing keeps a film unpolarised. So a stack's barriers are for the film's middle, between faces whose own can differ by 2 eV. An insulator that is grown on a sheet may meet it quite differently, and its screening of the sheet's gap isn't included.", "A stack has a gap if r²SCAN gives it over 0.3 eV at its one k-point. The others are averaged in, and the mean is unsound if they are the majority.", "The learned potential treated Nd as La. DFT has Nd with its 4f shell in the core, so the edges leave out any 4f levels.", "By our own rule, a cell is partly crystallised if its cations' strongest Bragg peak is over half a perfect crystal's. Glassy ones have 0.15 to 0.4 of it, and some lie between.", "The hybrid's gaps of these glasses can miss those of real films by about 2 eV either way. Silica's is 9.9 eV against a measured 8.9 (Afanas'ev and Stesmans, 2000).", "The quick quench leaves defects in some films, such as molecules of water, or silicon with under four anions."], "against_photoemission": "This very pair wasn't compared. In the check's Al₂O₃ on monolayer WS₂, the barrier for holes is 0.32 eV above one group's measured value. This design may miss by another amount.", "this_stack": {"electron_barrier_ev": 2.74, "hole_barrier_ev": 1.497, "r2scan_gap_at_one_k_point_ev": 1.875}, "mean_of_all_stacks": {"electron_barrier_ev": 2.487, "hole_barrier_ev": 1.757, "percent_with_a_gap": 100.0}, "partly_crystallised": false, "strongest_bragg_peak_of_the_cations": 0.161, "closest_pair_across_without_hydrogen": {"atoms": "S–O", "angstrom": 2.91}, "hydrogens_on_no_anion": 0, "oxygens_with_two_or_more_hydrogens": 0, "quench_ps": 14.7, "structure_from_learned_potential": {"lattice_angstrom": [[10.97, 0.0, 0.0], [-5.485, 9.5, 0.0], [0.0, 0.0, 26.668]], "sites_fractional": [["W", 0.1677, 0.6802, 0.0497], ["S", 0.8329, 0.3448, 0.9924], ["S", 0.8331, 0.3471, 0.109], ["W", 0.3345, 0.0134, 0.05], ["S", 0.0013, 0.6812, 0.9918], ["S", 0.001, 0.6803, 0.1084], ["W", 0.1679, 0.1799, 0.0503], ["S", 0.8349, 0.8478, 0.9915], ["S", 0.8332, 0.8446, 0.1086], ["W", 0.3338, 0.5145, 0.0485], ["S", 0.9995, 0.1781, 0.9936], ["S", 0.0013, 0.18, 0.1092], ["W", 0.5011, 0.8466, 0.0496], ["S", 0.1638, 0.5116, 0.991], ["S", 0.1686, 0.5143, 0.1082], ["W", 0.501, 0.3467, 0.0489], ["S", 0.1675, 0.0139, 0.9915], ["S", 0.1679, 0.0137, 0.1086], ["W", 0.667, 0.6797, 0.0491], ["S", 0.3322, 0.3452, 0.9906], ["S", 0.3355, 0.35, 0.1064], ["W", 0.8322, 0.0115, 0.0509], ["S", 0.5012, 0.6808, 0.9902], ["S", 0.5002, 0.6791, 0.1076], ["W", 0.6666, 0.1787, 0.0505], ["S", 0.3344, 0.8467, 0.9913], ["S", 0.3342, 0.8467, 0.1083], ["W", 0.8342, 0.5132, 0.0498], ["S", 0.5009, 0.1792, 0.9914], ["S", 0.4998, 0.1812, 0.1082], ["W", 0.0006, 0.847, 0.05], ["S", 0.6693, 0.5134, 0.9902], ["S", 0.6664, 0.5128, 0.1076], ["W", 1.0, 0.3465, 0.0508], ["S", 0.6683, 0.0137, 0.9915], ["S", 0.6656, 0.0121, 0.1091], ["O", 0.3916, 0.2062, 0.7865], ["Al", 0.1434, 0.8046, 0.371], ["Al", 0.5248, 0.9706, 0.623], ["Nd", 0.6078, 0.9356, 0.5078], ["O", 0.9112, 0.9923, 0.3252], ["Al", 0.393, 0.6326, 0.6003], ["O", 0.6639, 0.4803, 0.7669], ["O", 0.5017, 0.6625, 0.6596], ["O", 0.8308, 0.7272, 0.2923], ["O", 0.0358, 0.3823, 0.508], ["Al", 0.1444, 0.3946, 0.5648], ["O", 0.713, 0.2804, 0.8156], ["O", 0.6469, 0.2917, 0.352], ["Nd", 0.2672, 0.1374, 0.8586], ["O", 0.8744, 0.0588, 0.6577], ["Nd", 0.0634, 0.4992, 0.6618], ["O", 0.5823, 0.9404, 0.6831], ["O", 0.0618, 0.7459, 0.6571], ["Nd", 0.7181, 0.4898, 0.8559], ["O", 0.1122, 0.913, 0.3321], ["O", 0.2315, 0.1735, 0.6632], ["O", 0.0387, 0.992, 0.8172], ["Al", 0.5978, 0.6067, 0.5114], ["O", 0.8044, 0.4043, 0.4489], ["Al", 0.4051, 0.6009, 0.4139], ["O", 0.154, 0.3751, 0.7198], ["Al", 0.43, 0.1043, 0.5191], ["O", 0.5228, 0.4357, 0.2862], ["O", 0.1861, 0.8744, 0.4322], ["Al", 0.4374, 0.8472, 0.3851], ["O", 0.293, 0.7233, 0.6893], ["Al", 0.0948, 0.3596, 0.4499], ["Al", 0.7568, 0.0368, 0.706], ["O", 0.6794, 0.114, 0.5959], ["O", 0.718, 0.9833, 0.4295], ["O", 0.5962, 0.444, 0.5228], ["Al", 0.4686, 0.7647, 0.7046], ["O", 0.0616, 0.9757, 0.5161], ["O", 0.9251, 0.5116, 0.8959], ["O", 0.497, 0.7286, 0.7663], ["O", 0.7378, 0.7539, 0.828], ["Nd", 0.1438, 0.5116, 0.3433], ["O", 0.9629, 0.6817, 0.4801], ["O", 0.6861, 0.9929, 0.8305], ["O", 0.388, 0.2343, 0.3701], ["O", 0.1697, 0.5918, 0.8603], ["Al", 0.2399, 0.8488, 0.6761], ["O", 0.0018, 0.3091, 0.3916], ["O", 0.2548, 0.4496, 0.6286], ["Al", 0.8965, 0.671, 0.6245], ["O", 0.1929, 0.2913, 0.8319], ["O", 0.3364, 0.46, 0.3645], ["Al", 0.5019, 0.3431, 0.7463], ["O", 0.3432, 0.2319, 0.203], ["Al", 0.3924, 0.0752, 0.7455], ["O", 0.5039, 0.0252, 0.3736], ["O", 0.4863, 0.8195, 0.5883], ["Al", 0.1888, 0.1618, 0.5042], ["O", 0.4242, 0.1955, 0.5744], ["O", 0.475, 0.3876, 0.6298], ["O", 0.1897, 0.8615, 0.8859], ["O", 0.4835, 0.009, 0.7746], ["O", 0.503, 0.7355, 0.3666], ["Nd", 0.5511, 0.3573, 0.4359], ["O", 0.4854, 0.0859, 0.8748], ["Al", 0.5566, 0.5392, 0.6669], ["O", 0.0905, 0.9788, 0.2393], ["O", 0.2705, 0.759, 0.3549], ["Nd", 0.1049, 0.1149, 0.3764], ["Al", 0.04, 0.8622, 0.464], ["Al", 0.8885, 0.8997, 0.5476], ["O", 0.9947, 0.3844, 0.8047], ["Nd", 0.2624, 0.4933, 0.7932], ["O", 0.3776, 0.9926, 0.6403], ["Al", 0.4369, 0.3736, 0.5644], ["Al", 0.3758, 0.3549, 0.3273], ["Al", 0.2646, 0.3468, 0.6783], ["O", 0.894, 0.4843, 0.7261], ["O", 0.8554, 0.0388, 0.5508], ["O", 0.2227, 0.2324, 0.2959], ["Al", 0.0726, 0.6821, 0.872], ["O", 0.4294, 0.4374, 0.7177], ["Al", 0.8438, 0.3417, 0.7678], ["Al", 0.5962, 0.0897, 0.8241], ["O", 0.9091, 0.7642, 0.7438], ["Nd", 0.0122, 0.9553, 0.6884], ["O", 0.4725, 0.5631, 0.5594], ["O", 0.739, 0.576, 0.3944], ["Al", 0.3964, 0.1823, 0.6415], ["O", 0.8202, 0.1956, 0.7359], ["O", 0.9539, 0.9055, 0.4201], ["O", 0.2264, 0.9528, 0.7231], ["O", 0.2258, 0.5875, 0.5678], ["O", 0.3946, 0.1012, 0.2822], ["O", 0.9483, 0.256, 0.8906], ["Nd", 0.2173, 0.7111, 0.4953], ["Nd", 0.7758, 0.5101, 0.3101], ["Al", 0.2679, 0.1292, 0.2562], ["O", 0.3716, 0.9277, 0.5254], ["O", 0.9785, 0.3113, 0.6005], ["Al", 0.8817, 0.5772, 0.4264], ["Nd", 0.943, 0.139, 0.8105], ["Al", 0.6603, 0.8397, 0.7968], ["O", 0.4251, 0.7832, 0.4487], ["O", 0.9576, 0.4512, 0.283], ["O", 0.3437, 0.1712, 0.4818], ["Al", 0.009, 0.4278, 0.8695], ["O", 0.4776, 0.3788, 0.8801], ["Nd", 0.743, 0.8076, 0.3799], ["Al", 0.9739, 0.8939, 0.2931], ["Al", 0.9127, 0.814, 0.8073], ["O", 0.7925, 0.9366, 0.7487], ["Al", 0.8507, 0.1302, 0.6028], ["O", 0.7387, 0.7758, 0.5141], ["O", 0.9462, 0.6906, 0.835], ["O", 0.7422, 0.5993, 0.669], ["O", 0.2428, 0.3007, 0.5487], ["O", 0.5169, 0.5695, 0.4518], ["O", 0.9075, 0.8273, 0.604], ["Nd", 0.7517, 0.1885, 0.4018], ["O", 0.8927, 0.5256, 0.5985], ["O", 0.1323, 0.224, 0.4551], ["Nd", 0.8041, 0.3623, 0.5373], ["Al", 0.812, 0.5867, 0.7289], ["O", 0.4921, 0.2179, 0.7006], ["O", 0.2243, 0.534, 0.4338], ["Al", 0.4733, 0.1464, 0.3395], ["O", 0.6014, 0.1696, 0.4909], ["O", 0.0002, 0.6205, 0.3748], ["H", 0.9448, 0.3949, 0.2538], ["H", 0.0622, 0.977, 0.205], ["H", 0.2978, 0.28, 0.1896], ["H", 0.4928, 0.3934, 0.253], ["H", 0.5256, 0.1127, 0.9079], ["H", 0.2842, 0.8828, 0.8941], ["H", 0.9465, 0.2264, 0.9247], ["H", 0.4485, 0.4191, 0.9065]]}, "structure_after_r2scan": {"lattice_angstrom": [[10.97, 0.0, 0.0], [-5.485, 9.5, 0.0], [0.0, 0.0, 26.668]], "sites_fractional": [["W", 0.1759, 0.6974, 0.0505], ["S", 0.8417, 0.362, 0.993], ["S", 0.8426, 0.3644, 0.1104], ["W", 0.3428, 0.0305, 0.051], ["S", 0.0088, 0.6972, 0.9919], ["S", 0.0097, 0.6977, 0.1095], ["W", 0.1771, 0.1973, 0.0515], ["S", 0.8427, 0.8648, 0.9919], ["S", 0.8426, 0.8624, 0.1098], ["W", 0.3425, 0.5315, 0.0501], ["S", 0.0099, 0.196, 0.9939], ["S", 0.0101, 0.197, 0.1106], ["W", 0.5095, 0.864, 0.0508], ["S", 0.174, 0.5294, 0.9917], ["S", 0.177, 0.5317, 0.1096], ["W", 0.5098, 0.3642, 0.0506], ["S", 0.1771, 0.0319, 0.9917], ["S", 0.1757, 0.0295, 0.1097], ["W", 0.6761, 0.6971, 0.0504], ["S", 0.3423, 0.3635, 0.9919], ["S", 0.3443, 0.3671, 0.1088], ["W", 0.8422, 0.0298, 0.0518], ["S", 0.5098, 0.6981, 0.9914], ["S", 0.5093, 0.6968, 0.1093], ["W", 0.6757, 0.1966, 0.0518], ["S", 0.3433, 0.8642, 0.9919], ["S", 0.3425, 0.8636, 0.1096], ["W", 0.8429, 0.5304, 0.0509], ["S", 0.5102, 0.1971, 0.9924], ["S", 0.5085, 0.1976, 0.1101], ["W", 0.0096, 0.8641, 0.0505], ["S", 0.677, 0.5305, 0.9915], ["S", 0.676, 0.5306, 0.1095], ["W", 0.0092, 0.3638, 0.0516], ["S", 0.6769, 0.0313, 0.9924], ["S", 0.6751, 0.0294, 0.1104], ["O", 0.3844, 0.1971, 0.7827], ["Al", 0.1503, 0.8024, 0.3738], ["Al", 0.5221, 0.9633, 0.6213], ["Nd", 0.6061, 0.9312, 0.5079], ["O", 0.9168, 0.9913, 0.3279], ["Al", 0.3902, 0.6266, 0.5992], ["O", 0.6615, 0.4741, 0.7631], ["O", 0.4965, 0.6545, 0.6591], ["O", 0.8326, 0.7261, 0.2977], ["O", 0.0281, 0.3693, 0.5091], ["Al", 0.1421, 0.3875, 0.5649], ["O", 0.7098, 0.2784, 0.8135], ["O", 0.6445, 0.291, 0.3588], ["Nd", 0.2591, 0.1343, 0.852], ["O", 0.8714, 0.0475, 0.6575], ["Nd", 0.0632, 0.4983, 0.6577], ["O", 0.5793, 0.932, 0.682], ["O", 0.0587, 0.74, 0.6539], ["Nd", 0.7161, 0.4911, 0.8495], ["O", 0.121, 0.9131, 0.3349], ["O", 0.2253, 0.1655, 0.6621], ["O", 0.03, 0.9893, 0.8156], ["Al", 0.5933, 0.5987, 0.5106], ["O", 0.8042, 0.4036, 0.4527], ["Al", 0.4025, 0.5952, 0.4147], ["O", 0.1459, 0.3719, 0.7172], ["Al", 0.4319, 0.0989, 0.5179], ["O", 0.5325, 0.4405, 0.2939], ["O", 0.1957, 0.8718, 0.4348], ["Al", 0.4456, 0.8437, 0.3866], ["O", 0.2872, 0.7135, 0.6876], ["Al", 0.0903, 0.3525, 0.4507], ["Al", 0.7534, 0.0263, 0.7058], ["O", 0.6781, 0.1085, 0.5951], ["O", 0.7147, 0.9768, 0.4298], ["O", 0.5964, 0.4381, 0.5232], ["Al", 0.4637, 0.7567, 0.7037], ["O", 0.0633, 0.9749, 0.5173], ["O", 0.9209, 0.5126, 0.8924], ["O", 0.4882, 0.7207, 0.7663], ["O", 0.7294, 0.7415, 0.8261], ["Nd", 0.1347, 0.506, 0.3477], ["O", 0.9752, 0.6837, 0.4839], ["O", 0.6828, 0.99, 0.8313], ["O", 0.3856, 0.2332, 0.3727], ["O", 0.1639, 0.5897, 0.8554], ["Al", 0.236, 0.8405, 0.6742], ["O", 0.9907, 0.3044, 0.3943], ["O", 0.2493, 0.4432, 0.6274], ["Al", 0.8921, 0.6614, 0.6209], ["O", 0.1901, 0.2913, 0.8298], ["O", 0.3237, 0.4569, 0.3638], ["Al", 0.497, 0.3357, 0.7435], ["O", 0.3256, 0.2156, 0.2005], ["Al", 0.3882, 0.066, 0.7425], ["O", 0.5055, 0.0215, 0.3746], ["O", 0.487, 0.8123, 0.5871], ["Al", 0.1908, 0.159, 0.5034], ["O", 0.4228, 0.188, 0.5733], ["O", 0.4691, 0.3786, 0.6289], ["O", 0.1823, 0.8605, 0.8832], ["O", 0.4798, 0.0026, 0.7731], ["O", 0.5112, 0.7313, 0.369], ["Nd", 0.5547, 0.3569, 0.4376], ["O", 0.4757, 0.0814, 0.8719], ["Al", 0.5517, 0.5316, 0.6649], ["O", 0.0929, 0.9717, 0.2428], ["O", 0.2741, 0.7514, 0.3581], ["Nd", 0.11, 0.1114, 0.3774], ["Al", 0.0504, 0.8629, 0.4658], ["Al", 0.8845, 0.8937, 0.5451], ["O", 0.9904, 0.3798, 0.8016], ["Nd", 0.2501, 0.4898, 0.7887], ["O", 0.3744, 0.9841, 0.6392], ["Al", 0.4355, 0.3666, 0.5634], ["Al", 0.3741, 0.3543, 0.3298], ["Al", 0.2568, 0.3394, 0.6771], ["O", 0.8921, 0.478, 0.7222], ["O", 0.8492, 0.0311, 0.5499], ["O", 0.2264, 0.2295, 0.2966], ["Al", 0.0684, 0.6818, 0.866], ["O", 0.4221, 0.4292, 0.7162], ["Al", 0.8393, 0.3358, 0.7643], ["Al", 0.592, 0.0866, 0.8224], ["O", 0.9035, 0.7607, 0.7389], ["Nd", 0.0118, 0.9447, 0.6813], ["O", 0.47, 0.5556, 0.5593], ["O", 0.7436, 0.5804, 0.4002], ["Al", 0.3928, 0.1759, 0.6399], ["O", 0.8159, 0.1847, 0.7363], ["O", 0.964, 0.9048, 0.4219], ["O", 0.2206, 0.9437, 0.7209], ["O", 0.2211, 0.5819, 0.567], ["O", 0.4041, 0.107, 0.2834], ["O", 0.951, 0.2568, 0.8886], ["Nd", 0.2218, 0.7082, 0.495], ["Nd", 0.7807, 0.5123, 0.3195], ["Al", 0.2705, 0.1251, 0.258], ["O", 0.3776, 0.9239, 0.5257], ["O", 0.9749, 0.3029, 0.6009], ["Al", 0.8851, 0.5778, 0.4317], ["Nd", 0.936, 0.1361, 0.8086], ["Al", 0.6523, 0.8331, 0.7975], ["O", 0.4274, 0.7729, 0.4504], ["O", 0.9505, 0.4515, 0.2893], ["O", 0.3464, 0.1681, 0.481], ["Al", 0.003, 0.4262, 0.8657], ["O", 0.4806, 0.3671, 0.8793], ["Nd", 0.7516, 0.8124, 0.3821], ["Al", 0.9781, 0.89, 0.2971], ["Al", 0.9051, 0.8119, 0.8022], ["O", 0.7879, 0.9308, 0.7509], ["Al", 0.8479, 0.1215, 0.6028], ["O", 0.733, 0.7696, 0.5119], ["O", 0.942, 0.688, 0.8287], ["O", 0.7375, 0.59, 0.6652], ["O", 0.2415, 0.2955, 0.5482], ["O", 0.5055, 0.549, 0.4521], ["O", 0.9046, 0.8203, 0.6017], ["Nd", 0.7454, 0.1863, 0.4077], ["O", 0.8924, 0.5159, 0.5976], ["O", 0.133, 0.2199, 0.4541], ["Nd", 0.8067, 0.3489, 0.5382], ["Al", 0.8106, 0.5818, 0.7249], ["O", 0.4893, 0.2102, 0.6985], ["O", 0.2194, 0.5286, 0.4361], ["Al", 0.4743, 0.1458, 0.3425], ["O", 0.6051, 0.1617, 0.4899], ["O", 0.0015, 0.62, 0.3789], ["H", 0.9254, 0.3827, 0.2631], ["H", 0.0602, 0.9786, 0.2101], ["H", 0.2842, 0.2739, 0.1956], ["H", 0.5123, 0.4134, 0.259], ["H", 0.519, 0.1276, 0.9028], ["H", 0.2803, 0.8873, 0.8874], ["H", 0.9052, 0.2206, 0.9201], ["H", 0.4436, 0.4192, 0.8964]]}, "definitions": "The barrier for holes is the channel's valence edge less the insulator's, and that for electrons is the insulator's conduction edge less the channel's. By our own rule, the glass's valence edge passes over one filled level for every 20 anions, which in oxides usually puts it 0.2 to 0.7 eV under the highest, and with nitrogen can put it further. Its conduction edge passes over up to as many empty levels that are spread over fewer than ten atoms.", "run_times": ["r²SCAN and HSE06 on the channel in our DFT code, 2 runs (3 to 12 atoms): 22 to 28 s each on 16 vCPUs (AMD EPYC, Intel Xeon).", "melt, quench and vibrations of the glass with PET-MAD, 6 runs (115 atoms): 969 to 2,540 s each on 4 vCPUs (AMD EPYC, Intel Xeon).", "r²SCAN relaxation of the glass in our DFT code, 6 runs (115 atoms): 91 to 423 s each on 16 vCPUs (AMD EPYC, Intel Xeon).", "levels of the glass in our DFT code, once with HSE06 and twice with dielectric-dependent PBE0, 6 runs (115 atoms): 174 to 506 s each on 16 vCPUs (AMD EPYC, Intel Xeon).", "melt and quench of the film with PET-MAD, 16 runs (137 atoms): 819 to 2,213 s each on 4 vCPUs (AMD EPYC, Intel Xeon).", "relaxation of the sheet on the film with PET-MAD and D3, 16 runs (173 atoms): 257 to 993 s each on 4 vCPUs (AMD EPYC, Intel Xeon).", "r²SCAN+rVV10 relaxation of the stack in our DFT code, 16 runs (173 atoms): 75 to 126 s each on 16 vCPUs (AMD EPYC, Intel Xeon)."]}